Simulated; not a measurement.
{"formula": "ZnMn3O6", "space_group": "P2_1/c", "property": "refractive index and optical absorption", "method": {"name": "r²SCAN+U by independent particles, moved to HSE06's gap, without excitons, local fields, phonons or spin–orbit coupling", "program": "dft", "known_error": "We have no test on magnets, and in our tests on 54 other crystals with direct gaps over 1.2 eV, it missed the refractive index measured below the gap by 3% on average."}, "notes": ["The onsets share the error of HSE06's gap. In our tests on 44 magnetic insulators of 3d metals, HSE06 missed the measured gap, mostly an edge of absorption, by 0.7 eV on average, and was usually too wide.", "The remaining notes are on the crystal's structure and ground state.", "In our tests on oxides, the gap in r²SCAN with a U missed measured ones by 0.5 eV on average, and was about as often too wide as too narrow.", "r²SCAN+U can choose the wrong magnetic order, or give one to a crystal that really has none."], "caution": "Some of these results are doubtful; see the notes after them.", "values": {"refractive_index_at_long_wavelengths": 2.4, "electronic_permittivity": 5.74, "refractive_index_at_589_nm": 2.56, "refractive_index_at_589_nm_by_polarisation": {"at 58° from a": 2.38, "along b": 2.6, "at 28° from c": 2.69}, "birefringence_at_long_wavelengths": 0.261, "birefringence_at_589_nm": 0.311, "abbe_number": null, "onset_of_direct_absorption_at_1_per_μm_eV": 2.52, "onset_above_band_gap_eV": 0.05, "onset_of_direct_absorption_at_10_per_μm_eV": 3.4, "direct_absorption_at_589_nm_per_μm": 0, "efficiency_of_an_ideal_solar_cell_0.5_μm_thick_by_direct_absorption_percent": 11.1}, "structure": {"cell": {"a": 4.879, "b": 5.068, "c": 9.366, "beta": 119.34}, "sites": [["Zn", "2a", 0, 0, 0], ["Mn", "2d", 0.5, 0, 0.5], ["Mn", "4e", 0.2154, 0.047, 0.7044], ["O", "4e", 0.1429, 0.1399, 0.3023], ["O", "4e", 0.2256, 0.6868, 0.0449], ["O", "4e", 0.4339, 0.2703, 0.6237]], "relaxed_in": "r²SCAN+U (U = 1.7 eV on Mn)", "starting_structure": "a calculated one from the Alexandria database"}, "ground_state": {"method": "r²SCAN+U", "program": "dft", "energy_above_hull_meV_per_atom": 90, "magnetic_order": "antiferromagnetic"}, "notes_on_the_results": {"notes": ["Every transition is moved up by 1.35 eV, which makes the least direct gap 2.51 eV, as in HSE06. The band gap in HSE06 is 2.47 eV, and without phonons nothing is absorbed between the two.", "The transition across r²SCAN+U's least direct gap is weak: its Kane energy 2|p|²/m is 0.01 eV, as a mean over polarisations. The first transition at that point whose mean Kane energy is 1 eV or more lies 2.75 eV higher.", "Some polarisation reaches 1 per μm at 2.51 eV, and at 2.62 eV all of them do, a spread of 0.11 eV. The first polarisation lies at 10° from c and the last at 44° from a, 65° apart.", "Up to 10 eV, the mean ε₂, smoothed by 0.1 eV, has peaks of 6.8 at 5.2 eV and 6.6 at 6.1 eV.", "The mean index rises by 0.2007 from 656 to 486 nm, for an Abbe number of 7.8, which doesn't count, since the crystal absorbs at or near those wavelengths.", "Sunlight (AM1.5G) offers 6.5 mA/cm² above the band gap of 2.47 eV, of which a film 500 nm thick on a mirror, with no reflection at its front, absorbs 5.6. With only the radiative loss of a perfect absorber with that gap, a film's efficiency would be 11.1%. That is as uncertain as the absorption near the edge.", "The shift exceeds the gap that it corrects, so the strength of the absorption near the edge is uncertain. Where that absorption is strong, the index is uncertain too, even at long wavelengths. In a magnet one shift for all transitions is crude, and those within an ion's own shell, which colour many such crystals, are missing.", "The remaining notes are on the crystal's structure and ground state.", "The crystal's relaxation moved far from the starting structure."]}, "run_times": {"this_property": ["HSE06 single point with band energies (40 atoms, 24 k-points, bands at 8 k-points, spin-polarised): 72 s on 32 vCPUs (AMD EPYC).", "r²SCAN+U single point with independent-particle optics (40 atoms, 112 k-points, 28-point k-mesh for the optics, 344 bands, k·p interpolation between the k-points, spin-polarised): 2.4 min on 16 vCPUs (AMD EPYC).", "r²SCAN+U single point with independent-particle optics (40 atoms, 112 k-points, 1 k-point for the optics, 109 empty bands, spin-polarised): 81 s on 16 vCPUs (AMD EPYC).", "Together these used 99 vCPU-minutes."]}}